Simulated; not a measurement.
{"formula": "ZnAl4", "space_group": "I4/m", "property": "orbital make-up of the electronic states", "method": {"name": "r²SCAN, with Löwdin's projections of the states", "program": "our DFT code", "known_error": "In our tests on 61 crystals, our DFT code and VASP agreed within 0.05 eV on a centre and 1 point on a share nine times in ten, but another choice of orbitals often changes a share by 10 to 60% of itself, and typically moves a centre by 0.1 eV, or by 0.3 for an early metal's d and 0.7 for a metal's p."}, "notes": ["Our DFT code projects the states on free atoms' orbitals, made orthogonal by Löwdin's method, and our own script averages over energy, so counts and shares are approximate.", "A shell's centre is the mean energy of the middle 80% of its filled states, over all its element's atoms, and its marks are the means around their 10% and 90% points. Its count includes its share of the bonds, so a formally empty shell has one too.", "In our tests against measurement (in arXiv:1505.05245 and arXiv:2007.11150), r²SCAN put the d states of Zn and Cd 1.6 to 3.2 eV too high.", "Energies are from the Fermi level, and states are counted down to −17 eV. A shell may have gaps between its marks, so its centre is a mean and needn't be a level. Weight in a distant band can pull a mark far out, and the centre too.", "Densities of states are of both spins, and are converged to about 5%, except beside narrow peaks and in dips. Those at the Fermi level are averaged over about 0.1 eV, so beside a steep edge they take in its tail.", "The rest of the states lies in shells that aren't named, such as most elements' outer s, or in no orbital, as between the atoms. Most metals' empty p shells aren't projected on, so their neighbours' counts and shares take in part of that weight."], "caution": "The crystal's structure or ground state is in some doubt; see the notes after the results.", "values": {"filled_shells": {"Zn 3d": {"electrons_per_atom": 9.9, "centre_eV": -7.92, "lower_mark_eV": -8.2, "upper_mark_eV": -7.5}, "Al 3p": {"electrons_per_atom": 2.3, "centre_eV": -4.5, "lower_mark_eV": -9.0, "upper_mark_eV": -0.8}}, "states_at_the_fermi_level_per_eV_per_atom": 0.35, "mean_states_per_eV_per_atom_in_ranges_from_the_fermi_level": {"−1.5 to 0 eV": 0.34, "−0.3 to 0 eV": 0.37, "0 to 0.3 eV": 0.34, "0 to 1.5 eV": 0.36}, "shares_at_the_fermi_level_percent": {"Al 3p": 61, "Zn 3d": 1, "the rest": 38}, "states_at_the_fermi_level_per_eV_per_atom_of_its_element": {"Zn 3d": 0.018, "Al 3p": 0.26}}, "structure": {"cell": {"a": 6.303, "c": 3.967}, "sites": [["Zn", "2a", 0, 0, 0], ["Al", "8h", 0.2004, 0.3991, 0]], "relaxed_in": "r²SCAN", "starting_structure": "a calculated one from the Alexandria database"}, "ground_state": {"method": "r²SCAN", "program": "our DFT code", "energy_above_hull_meV_per_atom": 31, "magnetic_order": "none"}, "notes_on_the_results": {"notes": ["Within 1.5 eV of the Fermi level the density of states, per eV and atom and averaged over about 0.1 eV, is highest (0.38) at the upper end of that range. Within 1.5 eV of the Fermi level it is lowest (0.30) at the lower end of that range.", "The remaining notes are on the crystal's structure and ground state.", "Another structure of this formula, one from Alexandria in space group R-3m, lies 13 meV per atom below the crystal."]}, "run_times": {"this_property": ["Our DFT code, r²SCAN single point with density of states (5 atoms, 11×11×11 k-mesh, 20×20×20 k-mesh for the density of states): 12 s on 16 vCPUs (Intel Xeon)."]}}